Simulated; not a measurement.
{"formula": "NiHfF6", "space_group": "Fm-3m", "property": "surface energy and band edges", "of": {"face": "(2 1 0)", "termination": "F (out of NiHfF4), with half a plane of F at 0.89 Å, NiHfF3 (out of NiHfF4) at 1.79 Å and 2 F at 2.68 Å beneath it as cut"}, "method": {"name": "r²SCAN+U (U = 2.4 eV on Ni) on a slab, with HSE06 for the band edges that are marked so", "program": "dft", "known_error": "Magnets with a gap are untested, and on ten faces of other crystals ionisation energies were on average 0.8 eV too low in r²SCAN and 0.4 eV off in HSE06, and up to 1.7 and 1.1 too low. No slab in those tests had a U."}, "notes": ["The slab was started in the crystal's magnetic order, and no other was tried at the face.", "The band edges are the crystal's own, and leave out the face's states in the gap.", "The moments are sizes, for each element's outermost atoms, however deep those lie. Each is within a sphere whose radius is about 0.4 of its atom's shortest bond, so a change in that bond at the face changes the value by that alone.", "The cut isn't flat, but goes round some atoms.", "The cut breaks 8.4 Ni–F (2.00 Å) bonds per nm², for the two new faces together.", "With a U, the d or f electrons at a face may have several states, and no other was sought.", "The slab is bare and stoichiometric. A learned potential (PET-OMat) chose its cut and starting positions, from which r²SCAN+U relaxed it, with its middle held. A reconstruction may have been missed.", "The values leave out spin–orbit coupling.", "The remaining notes are on the crystal's structure and ground state.", "In our tests on five chlorides and bromides, the gap in r²SCAN with a U was up to 1.5 eV too narrow. We have tested no fluoride, whose gap may be several eV too narrow.", "r²SCAN+U can choose the wrong magnetic order, or give one to a crystal that really has none."], "values": {"surface_energy_J_per_m2": 0.65, "ionisation_energy_eV": 9.4, "electron_affinity_eV": 3.83, "ionisation_energy_hse06_eV": 9.99, "electron_affinity_hse06_eV": 3.32, "gap_at_face_eV": 3.92, "filled_surface_states_above_valence_top_eV": 0.12, "empty_surface_states_below_conduction_bottom_eV": 1.54, "tensile_surface_stress_averaged_over_directions_N_per_m": 0.4, "outer_atoms_move_out_from_slab_middle_A": {"F": -0.02}, "moment_within_spheres_of_topmost_atoms_μB": {"Ni": 1.7}, "their_moment_within_spheres_in_the_crystal_μB": {"Ni": 1.77}}, "structure": {"cell": {"a": 7.986}, "sites": [["Ni", "4a", 0, 0, 0], ["Hf", "4b", 0.5, 0.5, 0.5], ["F", "24e", 0.2498, 0, 0]], "relaxed_in": "r²SCAN+U (U = 2.4 eV on Ni)", "starting_structure": "a calculated one from the Open Quantum Materials Database", "slab": {"atoms": 144, "thickness_A": 16.1, "surface_cell": {"a": 9.78, "b": 14.94, "gamma": 77.4}}}, "ground_state": {"method": "r²SCAN+U", "program": "dft", "energy_above_hull_meV_per_atom": 19, "magnetic_order": "antiferromagnetic"}, "run_times": {"this_property": ["The learned potential PET-OMat, first guess at the structure, which DFT may not use (16 atoms): 10 s on 4 vCPUs (AMD EPYC).", "The learned potential PET-OMat, screening and relaxations of candidate slabs, 5 runs: from 11 s (at most 96 atoms) to 8.4 min (at most 96 atoms, 6 faces) on 16 vCPUs (AMD EPYC), summing to 22 min.", "r²SCAN+U relaxation in a fixed cell, 6 runs (spin-polarised, cell with vacuum): from 25 s (48 atoms, 6 k-points, 4 steps) to 22 min (192 atoms, 2 k-points, 23 steps) on 16 vCPUs, summing to 45 min.", "r²SCAN+U single point, 9 runs (spin-polarised): from 14 s (48 atoms, 6 k-points, cell with vacuum) to 6.2 min (192 atoms, 4 k-points, cell with vacuum) on 16 vCPUs, summing to 23 min.", "r²SCAN+U single point, 2 runs (16 atoms, spin-polarised): 55 s (56 k-points) and 84 s (84 k-points) on 4 vCPUs (Intel Xeon).", "r²SCAN+U single point with band energies, 3 runs (spin-polarised, cell with vacuum): from 94 s (80 atoms, 8 k-points, bands at 18 k-points) to 20 min (192 atoms, 4 k-points, bands at 14 k-points) on 16 vCPUs, summing to 34 min.", "r²SCAN+U single point with band energies, 2 runs (16 atoms, bands at 1 k-point, spin-polarised): 16 s (25 k-points) and 20 s (32 k-points) on 4 vCPUs (Intel Xeon).", "HSE06 single point with band energies (16 atoms, 25 k-points, bands at 4 k-points, spin-polarised): 34 s on 16 vCPUs (Intel Xeon).", "HSE06 single point, 2 runs (spin-polarised, cell with vacuum): 8.2 min (48 atoms, 6 k-points) and 12 min (96 atoms, 2 k-points) on 16 vCPUs (Intel Xeon).", "Together these used 39 vCPU-hours.", "These runs were for 3 cuts of its faces together."]}}